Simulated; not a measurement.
{"formula": "Zr2Fe3Si4", "space_group": "Cmce", "property": "Bader charges", "method": {"name": "r²SCAN, with Bader's analysis of the density", "program": "our DFT code", "known_error": "In our tests on over 100 crystals, our DFT code's and VASP's mean charges of an element differed by 0.01 e in the median, and by about 0.3 e at most, in perchlorates, where our DFT code's match a calculation with all the electrons."}, "notes": ["Sites are numbered by element in the order of the structure's list, and are given only where an element's atoms differ by 0.05 e or more.", "A Bader charge is not an oxidation state: in a salt it's usually smaller, and in an alloy it also counts how the atoms share the space.", "Our own script averages the atoms' charges, and gives any maximum of the density on a bond between two like atoms of a non-metal or metalloid to those atoms.", "Electrons between the atoms, as in an electride, count as an atom's unless the density has a maximum there.", "The remaining notes are on the crystal's structure and ground state.", "r²SCAN puts the magnetic metals Cr, Fe and Co too low in energy beside many of their compounds, so one that has been made can seem unstable, most of all where that element is among its competing phases.", "r²SCAN can give a metal moments that are too large, or that the real one lacks, and can choose the wrong order."], "caution": "The crystal's structure or ground state is in some doubt; see the notes after the results.", "values": {"mean_charges_e": {"Zr": 1.53, "Fe": -0.36, "Si": -0.5}, "charges_of_unlike_sites_e": {"Fe1": -0.55, "Fe2": -0.26}, "mean_basin_volumes_Å3": {"Zr": 13.3, "Fe": 12.7, "Si": 15.0}}, "structure": {"cell": {"a": 5.143, "b": 14.078, "c": 6.877}, "sites": [["Zr", "8f", 0, 0.1043, 0.4017], ["Fe", "4a", 0, 0, 0], ["Fe", "8e", 0.25, 0.2704, 0.25], ["Si", "8e", 0.25, 0.4384, 0.25], ["Si", "8f", 0, 0.1746, 0.0225]], "relaxed_in": "r²SCAN", "starting_structure": "a calculated one from the Alexandria database"}, "ground_state": {"method": "r²SCAN", "program": "our DFT code", "energy_above_hull_meV_per_atom": 45, "magnetic_order": "antiferromagnetic", "kind_of_order_is_decided_in_this_method": false}, "notes_on_the_results": {"notes": ["The remaining notes are on the crystal's structure and ground state.", "The magnetic order is undecided, since the lowest states are too close to rank with confidence."]}, "run_times": {"this_property": ["Our DFT code, r²SCAN single point with Bader charges (36 atoms, 180 k-points, spin-polarised): 1.7 min on 16 vCPUs (AMD EPYC)."]}}